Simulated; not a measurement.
{"formula": "SrBi6V4O20", "space_group": "P-1", "property": "pair of antisites", "of": {"defect": "Bi and Sr on each other's sites", "charge": 0}, "method": {"name": "r²SCAN supercell, relaxed in a fixed cell", "program": "dft", "known_error": "It wasn't checked against measurement; in our tests larger cells changed it by up to 0.52 eV, and may change it by more where the two atoms aren't neighbours or leave their sites."}, "notes": ["Two nearby atoms of unlike elements, from among Bi, Sr and V, were exchanged in a supercell of 93 atoms that repeats every 10.4 Å, and all atoms were relaxed in the fixed cell.", "Only the neutral defect was calculated, though in a crystal with a gap a charged one may cost less.", "An element's sites are numbered in the order in which the structure lists them.", "The values leave out spin–orbit coupling.", "The remaining notes are on the crystal's structure and ground state.", "With spin–orbit coupling a gap in r²SCAN is usually too narrow, so it needn't be nearer the real one than the gap without."], "caution": "The crystal's structure or ground state is in some doubt; see the notes after the results.", "values": {"energy_to_exchange_two_nearby_atoms_eV": 0.32}, "structure": {"cell": {"a": 7.149, "b": 7.95, "c": 9.384, "alpha": 106.65, "beta": 93.75, "gamma": 112.68}, "sites": [["Sr", "1a", 0, 0, 0], ["Bi", "2i", 0.2008, 0.7104, 0.6705], ["Bi", "2i", 0.3438, 0.1264, 0.519], ["Bi", "2i", 0.4235, 0.7913, 0.0713], ["V", "2i", 0.0533, 0.275, 0.7596], ["V", "2i", 0.3446, 0.3945, 0.2607], ["O", "2i", 0.0529, 0.791, 0.4258], ["O", "2i", 0.1059, 0.2439, 0.2741], ["O", "2i", 0.1296, 0.8314, 0.1447], ["O", "2i", 0.1692, 0.5254, 0.837], ["O", "2i", 0.2318, 0.1804, 0.7575], ["O", "2i", 0.3345, 0.9097, 0.8959], ["O", "2i", 0.3541, 0.3048, 0.0751], ["O", "2i", 0.3745, 0.6313, 0.3143], ["O", "2i", 0.4453, 0.9636, 0.6281], ["O", "2i", 0.4691, 0.6257, 0.6305]], "relaxed_in": "r²SCAN", "starting_structure": "a calculated one from the Materials Project"}, "ground_state": {"method": "r²SCAN", "program": "dft", "energy_above_hull_meV_per_atom": 0, "magnetic_order": "none"}, "notes_on_the_results": {"notes": ["The cheapest pair is Bi3–Sr (4.08 Å), whose exchange takes 0.32 eV.", "The mean distance to the atoms that were nearest to each site goes from 2.32 to 2.59 Å with Sr on Bi3's site (4 O, which end at 2.50 to 2.74 Å) and from 2.57 to 2.55 Å with Bi on Sr's site (6 O, which end at 2.26 to 2.90 Å). Those atoms are each site's nearest before the swap, and needn't be so afterwards. The only distance that shortens by 0.4 Å or more, to under 3.6 Å, is Bi–O, from 2.90 to 2.23 Å.", "The crystal's gap in r²SCAN is 3.16 eV, and the swap leaves no level deep in it, and no free electrons or holes.", "A learned potential (PET-OMat) finds the crystal itself ready to distort, which may be its own error, so DFT started from the undistorted crystal. Other minima weren't looked for, and one may be lower. Also relaxed: Bi3–Sr (3.99 Å), 0.05 eV higher; Bi2–Sr (5.44 Å), 0.24 eV higher; Bi2–Sr (4.95 Å), 0.30 eV higher; Bi1–Sr (4.00 Å), 0.42 eV higher; Bi1–V1 (3.57 Å), 1.77 eV higher; Bi1–V2 (3.71 Å), 2.14 eV higher; Bi2–V1 (3.51 Å), 2.32 eV higher; Bi1–V2 (3.80 Å), 2.33 eV higher; Bi3–V2 (3.82 Å), 3.01 eV higher; Bi2–V2 (3.66 Å), 3.03 eV higher; Bi3–V1 (3.77 Å), 3.04 eV higher; Bi3–V2 (3.92 Å), 3.26 eV higher; and 6 more.", "The remaining notes are on the crystal's structure and ground state.", "The ground state's band edges weren't searched for again with spin–orbit coupling, so its gap with that may be too wide.", "Without spin–orbit coupling, a wide gap in r²SCAN of an oxide of Bi is typically within about 10% of the measured edge of absorption."]}, "run_times": {"this_property": ["The learned potential PET-OMat, relaxations of a supercell with an antisite pair (93 atoms, 19 defect positions): 4.4 min on 16 vCPUs (AMD EPYC).", "r²SCAN relaxation in a fixed cell, 20 runs (93 atoms, 8 k-points): from 34 s (6 steps) to 7.5 min (35 steps) on 16 vCPUs, summing to 68 min.", "r²SCAN single point, 42 runs: from 8 s (31 atoms, 24 k-points) to 4.0 min (93 atoms, 8 k-points, spin-polarised) on 16 vCPUs, summing to 45 min.", "Together these used 31 vCPU-hours.", "Its runs, timed or not, include those on the perfect crystal."]}}